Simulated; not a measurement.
{"formula": "SmAgAs2", "space_group": "P4/nmm", "property": "Bader charges", "method": {"name": "r²SCAN, with Bader's analysis of the density", "program": "our DFT code", "known_error": "In our tests on ten compounds of lanthanides with 4f in the core, our DFT code's charge on the lanthanide was 0.03 to 0.08 e higher than VASP's, and no other element's differed by more."}, "notes": ["Sites are numbered by element in the order of the structure's list, and are given only where an element's atoms differ by 0.05 e or more.", "A Bader charge is not an oxidation state: in a salt it's usually smaller, and in an alloy it also counts how the atoms share the space.", "Our own script averages the atoms' charges, and gives any maximum of the density on a bond between two like atoms of a non-metal or metalloid to those atoms.", "Electrons between the atoms, as in an electride, count as an atom's unless the density has a maximum there.", "The remaining notes are on the crystal's structure and ground state.", "A real form can lie above another if it is made at high pressure or temperature. DFT can also misrank two forms, as r²SCAN puts rutile above anatase, and hcp Co above bcc.", "Sm is calculated as trivalent, with its 4f electrons held in the core, so their moment and levels are left out. Its PAW file is pslibrary's, regenerated with an added f projector that was set by agreement with VASP."], "caution": "The crystal's structure or ground state is in some doubt; see the notes after the results.", "values": {"mean_charges_e": {"Sm": 1.65, "Ag": 0.02, "As": -0.83}, "charges_of_unlike_sites_e": {"As1": -0.62, "As2": -1.05}, "mean_basin_volumes_Å3": {"Sm": 18.2, "Ag": 17.9, "As": 24.3}}, "structure": {"origin_choice": 2, "cell": {"a": 4.001, "c": 10.571}, "sites": [["Sm", "2c", 0.25, 0.25, 0.2742], ["Ag", "2a", 0.75, 0.25, 0], ["As", "2b", 0.75, 0.25, 0.5], ["As", "2c", 0.25, 0.25, 0.8201]], "relaxed_in": "r²SCAN", "starting_structure": "a calculated one from the Materials Project"}, "ground_state": {"method": "r²SCAN", "program": "our DFT code", "energy_above_hull_meV_per_atom": 14, "magnetic_order_without_4f_moments": "none"}, "notes_on_the_results": {"notes": ["The remaining notes are on the crystal's structure and ground state.", "Another structure of this formula, one from the Materials Project in space group Pnma, lies 9 meV per atom below the crystal."]}, "run_times": {"this_property": ["Our DFT code, r²SCAN single point with Bader charges (8 atoms, 588 k-points): 33 s on 4 vCPUs (AMD EPYC)."]}}